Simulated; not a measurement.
{"film": "amorphous Ga–Zn oxide (Ga:Zn = 1:1)", "defect": "an oxygen vacancy", "method": "Plane-wave PAW DFT in VASP 6.6.1, with the potentials In_d, Ga_d_GW, Zn, O and H, at 450 eV, in a periodic amorphous cell of about 72 metal atoms, made self-consistent at the one k-point (¼, ¼, ¼). Each run begins with a rough one in PBEsol, which in a charged cell gives a BRMIX warning, as it starts from neutral atoms. Every run is a single point at a structure that r²SCAN relaxed in our DFT code, in a cell that a learned potential had quenched. A defect's structure is a minimum from a search about one site. It needn't be the lowest there, nor its charge the stable one. The cell has one defect for about 100 O, and a uniform background cancels any charge. Its O are matched to the perfect film's by the least movement, which also names any vacant site, and a distance from the defect is from the nearest of that site and its H. The O K edge is the absorption of X-rays by one O's 1s electron, in the dipole approximation, as the mean of three polarisations. The cell is made self-consistent, without spin, with a whole 1s electron or half of one taken from that O and from the cell, in the meta-GGA r²SCAN or LAK. With that density held, the empty levels are found at four special k-points. A line's energy is its level, plus the cost in total energy of the whole hole in the same functional, plus one constant for each method, which puts crystalline ZnO's highest peak at 537.6 eV, the median of seven published spectra, which span 1.1 eV. Lines are Gaussians, 1 eV wide at half height, and there are no vibrations or excitations of a second electron. Everything is for 528 to 548 eV. The edge is where the cross-section first reaches 0.25 Mb, the mean energy is weighted by it, and a peak is a maximum that stands out by 3% of the highest. An initial-state shift is the depth of r²SCAN's 1s level with no hole, less the mean in the perfect cell. For that, the levels of the half of the atoms that lie furthest from the defect are aligned with the perfect cell's. The O is the hydroxyl's, or at a vacancy the one within 4 Å whose level the vacancy changes most, up or down. It's compared with the O at the same site of the perfect film. A film's spectrum would be the mean over all its O. In, Ga and Zn count as bonded to O within 2.65, 2.35 and 2.5 Å, and to H within 2.45, 2.2 and 2.25, and H to O within 1.3.", "film's_making": "The film is modelled by 8 cubic, periodic and stoichiometric cells of 162 atoms, with no surface and no hydrogen of their own. A learned potential cooled each from a melt, at 10 K/ps from 1,900 to 700 K, at no pressure. r²SCAN relaxed the cells to zero pressure, though a cube keeps a shear stress of about 1 GPa, and aged them: it put a vacancy (neutral, and +2) or a proton at each O, or a hydride beside each metal atom, relaxed, undid that and relaxed again, and kept any form that was over 0.04 eV lower with no O–O or metal–metal bond. A wider search can still find lower ones. A sputtered or ALD film isn't made so, and its structure may differ.", "known_errors": "At three sites in r²SCAN with a whole hole, a 3×3×3 mesh in place of the four k-points changed the cross-section by 1% on average, and moved the edge and peaks by at most 0.1 eV, though a faint peak can come or go. No larger cell was tried, and no second code has repeated a spectrum.", "lab_check": "Six measured peaks of crystalline β-Ga₂O₃, In₂O₃ and Mg(OH)₂ were compared with our nearest ones. On the scale that we had fixed beforehand, from the highest peaks of ZnO and MgO, r²SCAN's with a whole hole were 1.0 eV off on average, or 30% of the peaks' spacing, which misses our bar of 15%. That matched different peaks of MgO, so after seeing the spectra we set the scale here on ZnO alone. On it the miss is 0.5 eV (15%) with a whole hole in either functional, which is no fresh test. Half a hole does as well on the oxides, but gives no separate first peak in the hydroxide. The heights weren't checked, and we found no measured spectrum of a film like these or of a defect.", "series": "O K edges: oxygen vacancies in amorphous Ga–Zn oxide (Ga:Zn = 1:1)", "cell": {"name": "cell 4, site 72", "atoms_with_no_defect": "Ga36 Zn36 O90", "side_Å": 12.64, "film's_density_g/cm³": 5.17}, "charge": "0", "metals_about_the_vacant_site_in_the_perfect_film": "Ga2Zn", "atoms_within_4_Å_of_the_defect_or_described_below,_by_their_numbers_in_this_cell,_xyz_in_Å": "the vacant site: 0.00 0.00 0.00; Ga 19: 0.81 -0.47 0.81; Ga 13: -1.40 0.66 -0.29; Zn 39: 1.14 1.55 -0.81; O 142: 1.58 -1.93 0.08; O 124: 2.19 0.81 0.99; O 120: -0.04 1.39 -2.29; O 110: 0.28 -0.79 2.56; Zn 62: -1.54 -1.30 1.92; O 98: -2.58 0.10 1.05; O 130: -2.34 -0.12 -1.78; O 73: -1.86 2.47 -0.67; Ga 1: -1.02 0.07 -3.08; O 138: -0.87 -3.07 1.27; Zn 42: 0.47 -3.42 -0.25; O 128: 1.13 3.30 0.09; Zn 68: 1.80 2.62 1.82; O 106: 3.01 1.82 -1.38; Ga 15: 3.75 0.73 -0.01; O 145: 0.46 2.13 3.16; Ga 9: 0.79 0.44 3.84; Ga 0: -0.83 3.19 -2.22", "O": "atom 130", "is": "the most changed O within 4 Å", "neighbours_(and_how_many_O_each_metal_has)": "Ga at 1.87 Å (4 O), Ga at 1.93 Å (3 O), Zn at 2.10 Å (4 O)", "from_the_defect_Å": 2.94, "in_the_perfect_film": "Ga at 1.89 Å (4 O), Ga at 1.90 Å (4 O), Zn at 2.14 Å (4 O), Zn at 2.28 Å (5 O)", "moved_from_there_Å": 0.24, "initial-state_shift_in_r²SCAN_eV": 0.23, "of_which_the_change_from_the_perfect_film_eV": -0.25, "absorption_in_the_perfect_film": {"cross-section_in_Mb_at_every_0.5_eV_from_528_eV": {"r²SCAN, whole hole": "0.00 0.00 0.00 0.00 0.00 0.00 0.00 0.02 0.08 0.18 0.37 0.70 1.01 1.25 1.52 1.49 1.12 0.82 0.81 0.96 0.89 0.65 0.48 0.49 0.50 0.46 0.44 0.46 0.46 0.43 0.38 0.34 0.31 0.29 0.28 0.28 0.28 0.29 0.31 0.32 0.33", "r²SCAN, half a hole": "0.00 0.00 0.00 0.00 0.00 0.00 0.01 0.03 0.08 0.17 0.31 0.53 0.75 1.02 1.37 1.51 1.36 1.17 1.23 1.30 1.13 0.82 0.69 0.68 0.65 0.65 0.68 0.66 0.60 0.52 0.47 0.43 0.39 0.36 0.33 0.32 0.33 0.35 0.36 0.36 0.36", "LAK, whole hole": "0.00 0.00 0.00 0.00 0.00 0.00 0.00 0.03 0.09 0.19 0.39 0.72 0.98 1.21 1.48 1.46 1.09 0.82 0.84 0.93 0.79 0.58 0.46 0.48 0.49 0.45 0.43 0.44 0.44 0.41 0.36 0.33 0.31 0.29 0.28 0.27 0.27 0.29 0.31 0.31 0.30"}, "peaks_in_eV_(and_Mb)": {"r²SCAN, whole hole": "535.2 (1.57), 537.6 (0.97)", "r²SCAN, half a hole": "535.5 (1.51), 537.4 (1.30)", "LAK, whole hole": "535.2 (1.53), 537.4 (0.93)"}, "edge_eV": {"r²SCAN, whole hole": 532.73, "r²SCAN, half a hole": 532.82, "LAK, whole hole": 532.68}, "mean_energy_eV": {"r²SCAN, whole hole": 538.32, "r²SCAN, half a hole": 538.74, "LAK, whole hole": 538.29}}, "absorption_with_the_defect": {"cross-section_in_Mb_at_every_0.5_eV_from_528_eV": {"r²SCAN, whole hole": "0.00 0.00 0.00 0.00 0.00 0.00 0.01 0.04 0.16 0.36 0.66 0.97 1.14 1.36 1.32 0.92 0.63 0.56 0.69 0.79 0.78 0.65 0.58 0.62 0.58 0.51 0.48 0.46 0.43 0.38 0.33 0.31 0.33 0.34 0.35 0.35 0.33 0.35 0.40 0.40 0.37", "r²SCAN, half a hole": "0.00 0.00 0.00 0.00 0.00 0.00 0.02 0.07 0.17 0.34 0.57 0.77 1.02 1.44 1.47 1.12 0.83 0.82 0.88 0.92 0.85 0.73 0.76 0.78 0.77 0.75 0.69 0.62 0.55 0.47 0.41 0.41 0.41 0.42 0.41 0.38 0.38 0.42 0.44 0.42 0.39", "LAK, whole hole": "0.00 0.00 0.00 0.00 0.00 0.00 0.01 0.06 0.18 0.37 0.67 0.95 1.13 1.38 1.31 0.87 0.58 0.54 0.66 0.74 0.74 0.64 0.56 0.59 0.56 0.50 0.47 0.45 0.41 0.36 0.32 0.30 0.32 0.35 0.35 0.34 0.33 0.35 0.38 0.38 0.36"}, "peaks_in_eV_(and_Mb)": {"r²SCAN, whole hole": "534.7 (1.40), 537.7 (0.80), 539.5 (0.62)", "r²SCAN, half a hole": "534.8 (1.53), 537.5 (0.92), 539.4 (0.78), 546.9 (0.44)", "LAK, whole hole": "534.7 (1.42), 537.7 (0.75)"}, "edge_eV": {"r²SCAN, whole hole": 532.25, "r²SCAN, half a hole": 532.28, "LAK, whole hole": 532.21}, "mean_energy_eV": {"r²SCAN, whole hole": 538.46, "r²SCAN, half a hole": 538.72, "LAK, whole hole": 538.43}}, "change_from_the_perfect_film_eV": {"edge": {"r²SCAN, whole hole": -0.47, "r²SCAN, half a hole": -0.54, "LAK, whole hole": -0.47}, "mean energy": {"r²SCAN, whole hole": 0.14, "r²SCAN, half a hole": -0.01, "LAK, whole hole": 0.13}}, "run_times": ["r²SCAN ground state, with core levels and field gradients, in VASP, 2 runs (161 to 162 atoms): 352 to 617 s each on 16 vCPUs (AMD EPYC).", "r²SCAN single point with a core hole, and its absorption at that density, in VASP, 2 runs (161 to 162 atoms): 1,375 to 2,187 s each on 16 vCPUs (AMD EPYC).", "r²SCAN single point with half a core hole, and its absorption at that density, in VASP, 2 runs (161 to 162 atoms): 2,032 to 3,341 s each on 16 vCPUs (AMD EPYC).", "LAK single point with a core hole, and its absorption at that density, in VASP, 2 runs (161 to 162 atoms): 1,501 to 2,042 s each on 16 vCPUs (AMD EPYC).", "LAK ground state, with core levels and field gradients, in VASP, 2 runs (161 to 162 atoms): 607 to 723 s each on 16 vCPUs (AMD EPYC)."]}